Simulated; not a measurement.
{"formula": "Sr2Ni4GeAs3", "space_group": "P-4m2", "property": "plasma frequency and Fermi velocity", "method": {"name": "r²SCAN", "program": "The DFT code and BoltzTraP2 26.3.1", "known_error": "In our tests on 28 metals, its plasma frequencies missed the measured ones by 13% in the median and were mostly too high, most of all in the magnets Fe and FeSn, at 1.7 and 2.6 times the measured."}, "notes": ["BoltzTraP2 interpolated the bands from 765 irreducible k-points. The sums over the Fermi surface are at 300 K, without spin–orbit coupling. The plasma frequency is Drude's, unscreened. All electrons are taken to have one mean free path λ, which isn't calculated. Correlations that make electrons heavier are left out."], "values": {"plasma_frequency_eV": 4.24, "rms_fermi_velocity_1e5_m_per_s": 4.45, "resistivity_times_mean_free_path_1e-16_ohm_m2": 12.8, "lowest_plasma_frequency_eV": 3.13, "highest_plasma_frequency_eV": 4.69, "resistivity_times_mean_free_path_along_best_axis_1e-16_ohm_m2": 10.6, "resistivity_times_mean_free_path_along_worst_axis_1e-16_ohm_m2": 21.9}, "structure": {"cell": {"a": 4.187, "c": 9.757}, "sites": [["Sr", "2g", 0, 0.5, 0.2478], ["Ni", "1a", 0, 0, 0], ["Ni", "1b", 0.5, 0.5, 0], ["Ni", "2g", 0, 0.5, 0.6209], ["Ge", "1c", 0.5, 0.5, 0.5], ["As", "1d", 0, 0, 0.5], ["As", "2g", 0, 0.5, 0.8741]], "relaxed_in": "r²SCAN", "starting_structure": "a calculated one from the Alexandria database"}, "ground_state": {"method": "r²SCAN", "program": "dft", "energy_above_hull_meV_per_atom": 42, "magnetic_order": "none"}, "notes_on_the_results": {"notes": ["The plasma frequency is 4.69 eV in the ab plane and 3.13 along c, with a root mean square of 4.24. On their own k-mesh, these sums have 0.59 states per eV and atom at the Fermi level.", "The resistivity times λ is 10.6 × 10⁻¹⁶ Ω m² in the ab plane and 21.9 along c, with a harmonic mean of 12.8."]}, "run_times": {"this_property": ["r²SCAN single point with band energies (10 atoms, 256 k-points, bands at 56 k-points): 31 s on 4 vCPUs (AMD EPYC).", "r²SCAN single point with band energies, 6 runs (10 atoms, 256 k-points): from 16 s (bands at 126 k-points) to 31 s (bands at 320 k-points) on 16 vCPUs (AMD EPYC), summing to 2.6 min.", "BoltzTraP2, band interpolation and Boltzmann transport, 4 runs (10 atoms): from 6 s (6 bands, 56 irreducible k-points) to 10 s (7 bands, 765 irreducible k-points) on 4 vCPUs (AMD EPYC), summing to 29 s.", "Together these used 45 vCPU-minutes."]}}